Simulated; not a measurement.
{"formula": "V2O5", "space_group": "P2_1/c", "property": "Bader charges", "method": {"name": "r²SCAN+rVV10, with Bader's analysis of the density", "program": "our DFT code", "known_error": "In our tests on over 100 crystals, our DFT code's and VASP's mean charges of an element differed by 0.01 e in the median, and by about 0.3 e at most, in perchlorates, where our DFT code's match a calculation with all the electrons."}, "notes": ["Sites are numbered by element in the order of the structure's list, and are given only where an element's atoms differ by 0.05 e or more.", "A Bader charge is not an oxidation state: in a salt it's usually smaller, and in an alloy it also counts how the atoms share the space.", "Our own script averages the atoms' charges, and gives any maximum of the density on a bond between two like atoms of a non-metal or metalloid to those atoms.", "The remaining notes are on the crystal's structure and ground state.", "In our tests on thirteen oxides of pentavalent V, the gap in r²SCAN was from 13% narrower than the measured one to 30% wider, and more often wider."], "caution": "The crystal's structure or ground state is in some doubt; see the notes after the results.", "structure": {"cell": {"a": 5.078, "b": 5.363, "c": 7.907, "beta": 114.57}, "sites": [["V", "4e", 0.2901, 0.0352, 0.219], ["O", "2a", 0, 0, 0], ["O", "4e", 0.1864, 0.5587, 0.8712], ["O", "4e", 0.4305, 0.1573, 0.7801]], "relaxed_in": "r²SCAN+rVV10", "starting_structure": "a calculated one from the Alexandria database"}, "values": {"mean_charges_e": {"V": 2.29, "O": -0.92}, "charges_of_unlike_sites_e": {"O1": -1.02, "O2": -0.77, "O3": -1.02}, "mean_basin_volumes_Å3": {"V": 7.7, "O": 16.5}}, "ground_state": {"method": "r²SCAN+rVV10", "program": "our DFT code", "energy_above_hull_meV_per_atom": 63, "magnetic_order": "none"}, "notes_on_the_results": {"notes": ["The remaining notes are on the crystal's structure and ground state.", "The crystal lies 63 meV per atom above another structure of this formula, one from our own calculations in space group P4/n.", "Another structure of this formula, a measured one (COD 2020756) in space group Pmmn, lies 49 meV per atom below the crystal."]}, "run_times": {"this_property": ["Our DFT code, r²SCAN+rVV10 single point with Bader charges (14 atoms, 200 k-points): 11 s on 16 vCPUs (AMD EPYC)."]}}